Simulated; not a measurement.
{"defect": "interstitial H", "place": "3.4 Å into the amorphous SiO₂ from interface 1, β-Ga₂O₃(010) under amorphous SiO₂", "stack": "amorphous SiO₂ on β-Ga₂O₃(010)", "series": ["interstitial H in a stack of amorphous SiO₂ on β-Ga₂O₃(010), by its depth at interface 2, β-Ga₂O₃(010) over amorphous SiO₂"], "model": "The clean cell has 280 atoms and is 12.2 × 11.6 Å in the plane. It repeats 12 Å of β-Ga₂O₃ and 13 Å of amorphous SiO₂, with no vacuum. The periodic stack has 12 Å of β-Ga₂O₃(010), at its own lattice, and 13 Å of amorphous SiO₂, with two abrupt interfaces and no hydrogen. The glass was melted and quenched between the crystal's faces, with springs to keep the crystal whole, on the learned potential NEP89, and then annealed on the learned potential PET-MAD, while a restraint kept the layers from polarising along the normal. This one was chosen from 10 that r²SCAN relaxed, by their energies, gaps, built-in fields and odd coordinations. r²SCAN aged it by keeping whichever of 350 local disturbances lowered it, and relaxed its atoms and its period. In r²SCAN the clean stack has filled states on the interfaces' O up to 0.9 eV over the crystal's valence edge, which can take a hole from a defect. It is one model of many possible local structures.", "method": "Plane-wave PAW DFT in our DFT code, with waves that fade out about a cutoff of 510 eV and end at 561, the one k-point (¼, ¼, ¼) and 0.01 eV of Gaussian smearing. The meta-GGA r²SCAN and the screened hybrid HSE06 each relaxed all the atoms, at a fixed lattice. The learned potential PET-MAD, which knows no charge, relaxed 74 starts near this site and proposed 32 forms. Rough neutral single points, and then the relaxed states' orbitals, suggested which charges could be stable with the Fermi level between about -0.3 and 5.8 eV on HSE06's scale below. No charge past ±4 was tried, nor past ±2 in a cell that differs from the clean one only by an O atom or an added H. r²SCAN relaxed the likeliest forms, and some that were built by rule, with the charge +1, 0 or −1. In each charge that it held, it also relaxed any new form among the lowest two that another learned potential found from those forms and 32 or more distortions. That search had two rounds, whose starts and forms are counted together, repeats included. The second had more and other distortions, and handed up to twice as many forms to r²SCAN. HSE06 relaxed the lowest of them and further starts, with the charge +1, 0 or −1. Each charge's lowest state was then solved again, in every functional, with a free spin and a search for lower electronic states. A charge counts only if it stays at the defect. Its periodic images are removed by this study's own solution of Komsa and Pasquarello's model, with a Gaussian charge and a fitted dipole between layers of calculated permittivity, lined up at the far atoms. As a check, HSE06 relaxed each state again in a cell of twice the area, without that search. A layer's band edges are calculated apart, in the same functional on a k-mesh, and lined up by the potential at its inner atoms. They are the bulk material's, and lack a thin layer's confinement, though a monolayer's are those of the lone sheet. A crystal's have r²SCAN's shift from spin–orbit coupling, which nothing else has, and a glass's lie in the tails of its bands. No energy has vibrations or temperature.", "known_errors": "Against 10 measured levels of dangling bonds at Si and SiC under SiO₂, HSE06 was 0.58 eV off on average (28% of the gap). That failed our check, as it did no better between like cases than predicting no change. On Si its +1/0 levels were on average 0.31 eV too low (28%), and its 0/−1 levels 0.13 eV too high (12%). On SiC those of a C adatom over a second-layer C, which may not be the measured centre, were 2.01 eV too high (62%). Against 46 measured levels of main-group defects in bulk crystals, placed in the middle of such stacks' channels, HSE06 gave a value for 43, and was 0.13 eV off on average (7% of the gap). That missed our marks, but beat predicting no change between like cases. Against 24 measured levels of transition metals placed likewise, HSE06 was 0.18 eV off on average (13% of the gap). That passed our check. Against 9 measured levels in insulators, which are less surely assigned, HSE06 gave a value for 7, and was 0.54 eV off on average (8% of the insulator's calculated gap), mostly too low. That missed our marks, but beat predicting no change between like cases. Against 36 measured valence offsets at insulators, HSE06 was 0.73 eV off on average (36% of their size), mostly too low. That missed our marks, but beat predicting no change between like cases. HSE06's isotropic hyperfine couplings were a median of 22% from 9 measured ones. That missed our marks, but beat predicting no change between like cases. This stack's HSE06 barrier for holes from β-Ga₂O₃ into amorphous SiO₂, as a mean over its interfaces, is 0.86 eV (86%) under the median of 3 laboratories' measurements, which span 0.8 eV. A 4×4 k-mesh moved r²SCAN's formation energies of seven defects by up to 0.03 eV (about 1%) in a stack on Si that is 12 Å wide, and a Si vacancy's by 0.18 eV (about 5%) in one of 11 Å. The search for forms had one round unless the method says two, and it can miss a lower one, above all in a glass. After one round, a harder search put some charge over 0.1 eV lower in r²SCAN in 18 of 70 random defects, by 0.55 eV on average (19% of those formation energies) and up to 1.3. After two, a third round did so in 8 of 50 others, by 0.47 eV on average (23% of those formation energies) and up to 1.0. A state with fewer than two unpaired electrons had our DFT code's light search for lower electronic states, and its standard one lowered none of 180 such states. In 139 defects, VASP's r²SCAN levels on the same structures differed by 0.02 eV on average (0.8% of the first layer's HSE06 gap).", "notes": ["In charge 0 the atoms ended in different forms in HSE06 and r²SCAN, so part of their difference is one of structure.", "The defect may have further levels in its own layer's wider gap, since a charge whose orbital lies in the bands of β-Ga₂O₃ can't be kept on it here.", "In charge +1 it lies 1.5 Å into the amorphous SiO₂ from interface 1, β-Ga₂O₃(010) under amorphous SiO₂.", "In charge −1 it lies 2.0 Å into the amorphous SiO₂ from interface 1, β-Ga₂O₃(010) under amorphous SiO₂.", "At a level outside the gap of β-Ga₂O₃, one of the two charges would in time give its carrier to those bands. It stays at the defect here, since this thin cell's gap is wider or its own atoms hold it."], "conventions": "Edges, levels and orbitals count from each functional's own valence edge of β-Ga₂O₃, where that layer comes nearest to the defect. A formation energy has the Fermi level there, and exchanges atoms with H₂ molecules. Atoms keep their numbers in the clean stack. The near atoms' places count from the defect's centre, with z across the layers. Each is at its periodic image nearest that, so a bond may cross the cell's edge. An IAO charge is an atom's charge in our DFT code's intrinsic atomic orbitals. A distortion includes any shift of whole layers against each other, which so small a cell can exaggerate.", "band_edges_eV": {"HSE06": {"β-Ga₂O₃": {"valence": 0.0, "conduction": 4.19}, "amorphous SiO₂": {"valence": -0.39, "conduction": 7.08}}, "HISS": {"β-Ga₂O₃": {"valence": 0.0, "conduction": 5.35}, "amorphous SiO₂": {"valence": -0.41, "conduction": 8.13}}, "TASK": {"β-Ga₂O₃": {"valence": 0.0, "conduction": 4.22}, "amorphous SiO₂": {"valence": -0.47, "conduction": 8.03}}, "r²SCAN": {"β-Ga₂O₃": {"valence": 0.0, "conduction": 3.02}, "amorphous SiO₂": {"valence": -0.4, "conduction": 5.96}}, "G₀W₀ from HSE06, in the bulk crystal, on HSE06's scale, with no like correction to the defect's levels": {"known_error": "G₀W₀'s edges aren't shown to be better than the hybrids'. It has no vertex terms or vibrations, its gap of Si is 1.41 eV, or 26% over the 1.12 measured at room temperature, and a start from r²SCAN made seven crystals' gaps 6 to 15% narrower.", "β-Ga₂O₃": {"valence": -1.09, "conduction": 4.38}}}, "lowest held charges as the Fermi level rises through the gap of β-Ga₂O₃": {"HSE06": ["+1"], "HISS": ["+1", "−1"], "TASK": ["+1", "−1"], "r²SCAN": ["+1"]}, "charge_transition_levels": [{"charges": "+1/0", "eV": {"HSE06": 5.86, "HISS": 6.59, "TASK": 4.85, "r²SCAN": 4.88}, "against β-Ga₂O₃": {"over the conduction edge": ["HSE06", "HISS", "TASK", "r²SCAN"]}, "in_HSE06": {"both_charges_can_be_the_lowest": false, "mass_weighted_distortion_angstrom_root_u": 4.4, "note": "The two charges differ in their bonds, so the distortion and any relaxation energy include that rebonding, which may have a barrier.", "from the edges of β-Ga₂O₃, eV": {"over_valence": 5.86, "under_conduction": -1.67}, "from the edges of amorphous SiO₂, eV": {"over_valence": 6.26, "under_conduction": 1.22}, "eV in a cell of twice the area": 5.83}}, {"charges": "+1/−1", "eV": {"HSE06": 4.26, "HISS": 5.02, "TASK": 3.53, "r²SCAN": 3.29}, "against β-Ga₂O₃": {"over the conduction edge": ["HSE06", "r²SCAN"], "in the gap": ["HISS", "TASK"]}, "in_HSE06": {"both_charges_can_be_the_lowest": true, "mass_weighted_distortion_angstrom_root_u": 9.9, "note": "The two charges differ in their bonds, so the distortion and any relaxation energy include that rebonding, which may have a barrier.", "from the edges of β-Ga₂O₃, eV": {"over_valence": 4.26, "under_conduction": -0.07}, "from the edges of amorphous SiO₂, eV": {"over_valence": 4.65, "under_conduction": 2.82}, "eV in a cell of twice the area": 4.23}}, {"charges": "0/−1", "eV": {"HSE06": 2.66, "HISS": 3.46, "TASK": 2.22, "r²SCAN": 1.69}, "against β-Ga₂O₃": {"in the gap": ["HSE06", "HISS", "TASK", "r²SCAN"]}, "in_HSE06": {"both_charges_can_be_the_lowest": false, "mass_weighted_distortion_angstrom_root_u": 8.5, "note": "The two charges differ in their bonds, so the distortion and any relaxation energy include that rebonding, which may have a barrier.", "from the edges of β-Ga₂O₃, eV": {"over_valence": 2.66, "under_conduction": 1.53}, "from the edges of amorphous SiO₂, eV": {"over_valence": 3.05, "under_conduction": 4.42}, "eV in a cell of twice the area": 2.62}}], "U = E(q+1) + E(q−1) − 2E(q), in eV, by q": {"0": {"HSE06": -3.2, "HISS": -3.13, "TASK": -2.64, "r²SCAN": -3.19}}, "charge_states": [{"charge": "+1", "formation_energy_eV": {"HSE06": -3.59, "HISS": -4.32, "r²SCAN": -2.62}, "in_HSE06": {"net_spin_moment_mu_B": 0, "atoms": [{"atom": "H281", "bonds_angstrom": {"O144": 0.969}, "iao_charge": 0.44}], "new_bonds_angstrom": {"O144–H281": 0.97}, "largest_move_of_a_host_atom_angstrom": {"within 5 Å": 0.25, "beyond": 0.12}, "included_correction_for_periodic_images_eV": 0.13, "near_atoms_angstrom": {"H281": [1.87, 0.37, -1.81], "O160": [3.24, 0.07, 0.1], "O250": [-1.76, -2.13, -1.76], "O271": [2.09, 2.02, 1.55], "O212": [-3.25, -0.02, 0.87], "O144": [1.95, 0.91, -2.62], "O155": [-2.15, 0.34, -2.7], "O203": [-2.35, -2.43, 0.83], "O225": [-2.61, 2.5, 0.42], "Si168": [3.21, 1.67, 0.47], "O239": [-1.31, 3.0, -1.85], "Si182": [-1.86, -1.19, -3.06], "Si183": [-2.0, -3.17, -0.55], "O226": [0.78, 1.23, 3.57], "O240": [2.95, 2.52, -0.89], "Si193": [-3.54, 1.5, 1.29], "O205": [-0.42, -1.23, -3.84]}}, "change of HSE06's formation energy in a cell of twice the area, eV": 0.03, "higher_forms_without_the_electronic_search": {"r²SCAN": [{"eV_higher": 1.17, "net_spin_moment_mu_B": 0, "new_bonds_angstrom": {"O267–H281": 0.97}}, {"eV_higher": 1.24, "net_spin_moment_mu_B": 0, "new_bonds_angstrom": {"O271–H281": 0.97}}, {"eV_higher": 1.28, "net_spin_moment_mu_B": 0, "new_bonds_angstrom": {"O226–H281": 0.99}}]}}, {"charge": "0", "formation_energy_eV": {"HSE06": 2.27, "HISS": 2.26, "r²SCAN": 2.26}, "in_HSE06": {"net_spin_moment_mu_B": 1, "atoms": [{"atom": "H281", "bonds_angstrom": {}, "iao_charge": 0.01}], "largest_move_of_a_host_atom_angstrom": {"within 5 Å": 0.01, "beyond": 0.01}, "hirshfeld_spins": {"H281": 0.9}, "hyperfine_couplings_MHz": [{"atom": "H281", "isotope": "H-1", "isotropic": 1453.3, "principal_values": [1453.0, 1453.2, 1453.8]}, {"atom": "O160", "isotope": "O-17", "isotropic": -2.5, "principal_values": [-3.8, -1.8, -1.8]}, {"atom": "O271", "isotope": "O-17", "isotropic": -2.2, "principal_values": [-3.6, -1.5, -1.5]}, {"atom": "Si168", "isotope": "Si-29", "isotropic": 0.1, "principal_values": [-0.5, 0.5, 0.5]}], "localised_orbitals": [{"eV": 0.46, "spin": "up", "filling": 1.0, "share_on_the_near_atoms": 0.97, "largest_shares": {"H281": 0.89}}], "included_correction_for_periodic_images_eV": 0.0, "near_atoms_angstrom": {"H281": [0.0, 0.0, 0.0], "O160": [3.25, 0.06, 0.08], "O271": [2.08, 2.04, 1.45], "O250": [-1.78, -2.14, -1.76], "O212": [-3.24, -0.01, 0.9], "O203": [-2.34, -2.42, 0.84], "O155": [-2.15, 0.33, -2.7], "O144": [1.9, 1.05, -2.81], "Si168": [3.2, 1.68, 0.34], "O225": [-2.61, 2.51, 0.42], "O239": [-1.25, 3.01, -1.82], "Si183": [-1.99, -3.16, -0.54], "Si182": [-1.86, -1.19, -3.06], "O226": [0.77, 1.23, 3.5], "O240": [3.0, 2.55, -1.01], "O205": [-0.43, -1.27, -3.84], "Si193": [-3.56, 1.52, 1.27]}}, "change of HSE06's formation energy in a cell of twice the area, eV": 0.0}, {"charge": "−1", "formation_energy_eV": {"HSE06": 4.93, "HISS": 5.72, "r²SCAN": 3.95}, "in_HSE06": {"net_spin_moment_mu_B": 0, "atoms": [{"atom": "H281", "bonds_angstrom": {"Si170": 1.487}, "iao_charge": -0.17}], "new_bonds_angstrom": {"Ga60–O239": 2.15, "Ga62–O154": 2.09, "Si170–H281": 1.49}, "largest_move_of_a_host_atom_angstrom": {"within 5 Å": 1.02, "beyond": 0.2}, "localised_orbitals": [{"eV": 0.63, "spin": "both", "filling": 1.0, "share_on_the_near_atoms": 0.77, "largest_shares": {"H281": 0.33, "O154": 0.19, "O239": 0.15}}], "included_correction_for_periodic_images_eV": 0.08, "near_atoms_angstrom": {"O160": [3.26, 0.12, -0.01], "O271": [2.11, 2.07, 1.38], "O212": [-3.19, -0.05, 0.9], "O250": [-1.78, -2.21, -1.74], "O155": [-2.17, 0.26, -2.61], "O203": [-2.34, -2.49, 0.86], "O225": [-2.61, 2.41, 0.16], "H281": [-0.12, 3.35, -1.34], "O144": [2.03, 1.11, -2.82], "Si168": [3.22, 1.74, 0.24], "O226": [0.81, 1.21, 3.46], "Si182": [-1.88, -1.24, -3.02], "Si183": [-1.97, -3.24, -0.52], "Si193": [-3.53, 1.49, 1.13], "O205": [-0.44, -1.34, -3.79], "O240": [3.03, 2.66, -1.08], "O239": [-2.0, 2.99, -2.5], "Si170": [-0.35, 3.35, -2.81]}}, "change of HSE06's formation energy in a cell of twice the area, eV": -0.04, "higher_forms_without_the_electronic_search": {"r²SCAN": [{"eV_higher": 1.17, "net_spin_moment_mu_B": 0, "new_bonds_angstrom": {"Si168–H281": 1.5}}, {"eV_higher": 1.77, "net_spin_moment_mu_B": 0, "new_bonds_angstrom": {"Si198–H281": 1.53}}, {"eV_higher": 1.93, "net_spin_moment_mu_B": 0, "new_bonds_angstrom": {"Si165–H281": 1.54}}, {"eV_higher": 2.05, "net_spin_moment_mu_B": 0, "new_bonds_angstrom": {"Si168–H281": 1.63}}]}}], "agreement_of_the_functionals": {"formation_energies_of_one_sign": "3 of 3"}, "run_times": ["r²SCAN relaxation in our DFT code, 25 runs (280 to 281 atoms): 73 to 1,678 s each on 16 vCPUs (AMD EPYC, Intel Xeon, Intel Xeon 6975P-C).", "search of the defect's forms with the learned potential PET-MAD, 2 runs (281 atoms): 367 to 478 s each on 16 vCPUs (AMD EPYC, Intel Xeon).", "r²SCAN single point with a search for lower states in our DFT code, 4 runs (280 to 281 atoms): 136 to 578 s each on 16 vCPUs (AMD EPYC, Intel Xeon).", "r²SCAN rough single points on the proposed forms in our DFT code, 8 runs (281 atoms): 138 to 293 s each on 16 vCPUs (AMD EPYC, AMD EPYC 9755, Intel Xeon).", "relaxations with a learned potential, and not DFT, 6 runs (281 atoms): 5 to 18 s each on one shared H100.", "HSE06 relaxation in our DFT code, 3 runs (280 to 281 atoms): 521 to 1,375 s each on 16 vCPUs (AMD EPYC, Intel Xeon 6975P-C, Intel Xeon Platinum 8259CL).", "HSE06 single point with a search for lower states in our DFT code, 4 runs (280 to 281 atoms): 897 to 1,114 s each on 32 vCPUs (AMD EPYC, Intel Xeon).", "HSE06 relaxation in our DFT code (281 atoms): 1,613 s on 32 vCPUs (AMD EPYC 9755).", "HISS single point with a search for lower states in our DFT code, 3 runs (281 atoms): 56 to 62 s each on one H100.", "HISS single point with a search for lower states in our DFT code (280 atoms): 731 s on 32 vCPUs (AMD EPYC).", "TASK single point with a search for lower states in our DFT code, 3 runs (281 atoms): 13 to 15 s each on one H100.", "TASK single point with a search for lower states in our DFT code (280 atoms): 152 s on 16 vCPUs (AMD EPYC).", "r²SCAN relaxation in our DFT code (280 atoms): 13 s on one H100.", "HSE06 relaxation in our DFT code, 4 runs (560 to 561 atoms): 33 to 84 s each on one H100."]}